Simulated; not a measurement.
{"formula": "VF5", "space_group": "Pnma", "property": "surface energy and band edges", "of": {"face": "(0 0 1)", "termination": "F, with F at 0.09 Å and 2 F at 0.72 Å beneath it as cut"}, "method": {"name": "r²SCAN+rVV10 on a slab, with HSE06 for the band edges that are marked so", "program": "dft", "known_error": "In our tests on ten faces, ionisation energies were on average 0.4 eV off in HSE06 and 0.8 in r²SCAN, and up to 1.1 and 1.7 too low (MgO), and seven faces' affinities 0.3 and 0.4 eV off on average, and up to 0.9 and 1.2; the surface energy is untested."}, "notes": ["Layers, chains or molecules can stay where the learned potential left them, with forces under the limit, so the outer atoms' moves are unsure.", "The cut breaks no bond between nearest neighbours.", "The slab is bare and stoichiometric. A learned potential (PET-OMat) chose its cut and starting positions, from which r²SCAN+rVV10 relaxed it, with its middle held. A reconstruction may have been missed.", "The remaining notes are on the crystal's structure and ground state.", "The gap of a halide in r²SCAN+rVV10 is typically 25 to 35% too narrow, by our tests."], "values": {"surface_energy_J_per_m2": 0.098, "ionisation_energy_eV": 10.58, "electron_affinity_eV": 7.31, "ionisation_energy_hse06_eV": 11.75, "electron_affinity_hse06_eV": 6.97, "gap_at_face_eV": 3.27, "tensile_surface_stress_averaged_over_directions_N_per_m": 0.2, "outer_atoms_move_out_from_slab_middle_A": {"F": -0.02}}, "structure": {"cell": {"a": 7.327, "b": 5.378, "c": 15.786}, "sites": [["V", "4c", 0.045, 0.25, 0.1419], ["V", "4c", 0.1016, 0.25, 0.6206], ["F", "4c", 0.0152, 0.25, 0.7223], ["F", "4c", 0.0244, 0.25, 0.2509], ["F", "4c", 0.1507, 0.25, 0.0439], ["F", "4c", 0.2578, 0.25, 0.538], ["F", "8d", 0.0307, 0.5141, 0.4167], ["F", "8d", 0.1035, 0.5144, 0.8777], ["F", "8d", 0.233, 0.5007, 0.1686]], "relaxed_in": "r²SCAN+rVV10", "starting_structure": "a measured one from the Crystallography Open Database", "slab": {"atoms": 96, "thickness_A": 31.6, "surface_cell": {"a": 5.38, "b": 7.33, "gamma": 90.0}}}, "ground_state": {"method": "r²SCAN+rVV10", "program": "dft", "energy_above_hull_meV_per_atom": 0, "magnetic_order": "none"}, "notes_on_the_results": {"notes": ["Another cut of this face gives 0.12 J/m².", "The remaining notes are on the crystal's structure and ground state.", "Its volume ends 9% smaller than in the measured structure from which it began. The calculation leaves out thermal and zero-point expansion."]}, "run_times": {"this_property": ["The learned potential PET-OMat, first guess at the structure, which DFT may not use (48 atoms): 15 s on 4 vCPUs (AMD EPYC).", "The learned potential PET-OMat, screening and relaxations of candidate slabs, 4 runs: from 6.2 min (at most 128 atoms, 1 face) to 20 min (at most 200 atoms, 9 faces) on 16 vCPUs (AMD EPYC), summing to 41 min.", "r²SCAN+rVV10 relaxation in a fixed cell, 8 runs (cell with vacuum): from 19 s (48 atoms, 9 k-points, 7 steps) to 1.8 min (144 atoms, 6 k-points, 10 steps) on 16 vCPUs (AMD EPYC), summing to 7.7 min.", "r²SCAN+rVV10 single point, 14 runs: from 9 s (48 atoms, 6 k-points, cell with vacuum) to 89 s (144 atoms, 8 k-points, cell with vacuum) on 16 vCPUs, summing to 6.8 min.", "r²SCAN+rVV10 single point (48 atoms, 6 k-points, cell with vacuum): 33 s on 4 vCPUs (AMD EPYC).", "r²SCAN+rVV10 single point with band energies, 5 runs: from 12 s (48 atoms, 18 k-points, bands at 1 k-point) to 2.8 min (144 atoms, 8 k-points, bands at 18 k-points, cell with vacuum) on 16 vCPUs (AMD EPYC), summing to 7.8 min.", "r²SCAN+rVV10 single point with band energies (48 atoms, 8 k-points, bands at 1 k-point): 21 s on 4 vCPUs (AMD EPYC).", "HSE06 single point with band energies (48 atoms, 8 k-points, bands at 1 k-point): 29 s on 16 vCPUs (AMD EPYC).", "HSE06 single point, 4 runs (cell with vacuum): from 52 s (48 atoms, 6 k-points) to 1.9 min (96 atoms, 3 k-points) on 16 vCPUs, summing to 5.5 min.", "Together these used 19 vCPU-hours.", "These runs were for 4 cuts of its faces together."]}}